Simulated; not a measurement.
{"formula": "Mn2NiPd6", "space_group": "Fmmm", "property": "magnetocrystalline anisotropy and orbital moments", "method": {"name": "r²SCAN with spin–orbit coupling, in the projected form, by second variation, summed by tetrahedra", "program": "dft", "known_error": "On 20 ferromagnetic metals in our tests, given their measured structures and orders, it had the measured easy direction for 16 and the anisotropy constant within a factor of two for 10, but another order can reverse its sign. r²SCAN has no unique form for spins that can tilt. On 60 random magnets with small cells, in the DFT code but with smearing, older PAW data and coarser k-meshes, the spin–orbit part in its multicollinear form, which we trust less, differed from the projected form's by a median of 21%, and had the other sign for 6. In the projected form, second variation came within 10% of self-consistent runs for 56 of the 58 of those that had both."}, "notes": ["These values belong to the calculated collinear order, which may well not be the real one, and another order would have others.", "The anisotropy is for 0 K, and includes the dipolar energy. We haven't tested the orbital moments against measurements.", "An element's sites are numbered as they come in the structure.", "The remaining notes are on the crystal's structure and ground state.", "r²SCAN can give a metal moments that are too large, or that the real one lacks, and can choose the wrong order."], "caution": "The crystal's structure or ground state is in some doubt; see the notes after the results.", "structure": {"cell": {"a": 3.909, "b": 11.243, "c": 11.77}, "sites": [["Mn", "8i", 0, 0, 0.3387], ["Ni", "4a", 0, 0, 0], ["Pd", "8h", 0, 0.3392, 0], ["Pd", "16m", 0, 0.1595, 0.1664]], "relaxed_in": "r²SCAN", "starting_structure": "a calculated one from the Alexandria database"}, "values": {"anisotropy_constant_MJ_per_m3": 0.38, "anisotropy_energy_meV_per_magnetic_atom": 0.1, "easy_axis": "a", "hard_axis": "c", "direction_is_clear_of_the_k_point_error": true, "orbital_moments_μB": {"spins along a": {"Mn": 0.016, "Ni": 0.056, "Pd1": 0.008, "Pd2": 0.004}, "spins along b": {"Mn": 0.015, "Ni": 0.058, "Pd1": 0.01, "Pd2": 0.004}}}, "ground_state": {"method": "r²SCAN", "program": "dft", "energy_above_hull_meV_per_atom": 34, "magnetic_order": "antiferromagnetic", "kind_of_order_is_decided_in_this_method": false}, "notes_on_the_results": {"notes": ["In the calculated order, spins are parallel out to 2.72 Å, and opposed in all of the Mn–Mn pairs at 2.86 Å and in none at 3.80 Å. The real crystal's pattern can be another.", "Spin–orbit coupling is added to the collinear state by second variation. In r²SCAN the spin moments within atomic spheres are Mn ±4.04, Ni ±0.92, Pd1 ±0.17, Pd2 ±0.06 μB. The magnetic atoms are taken to be those of Mn and Ni.", "The easiest direction is a. Spins along b cost 0.103 meV per magnetic atom more, and along c, the hardest, 0.170. The barrier between the first two is K = 0.383 MJ/m³, to within about 0.034 from the k-points and how they are summed.", "In meV per magnetic atom, the energy along b less that along a is made of +0.074 from spin–orbit coupling in second variation with smearing, +0.009 from removing the smearing and +0.019 from the dipolar fields between the atoms (without a sample's shape). Half the change in each element's spin–orbit energy is Mn +0.062, Ni −0.046, Pd +0.031. That splits what two elements cause together equally between them, and would add up to the first part if second order were exact. Here the shares add up to +0.047, which is far from it, so they are at best a rough guide to which element causes the anisotropy.", "Orbital moments are means over a site's atoms, projected on orthogonalised (Löwdin) atomic orbitals, in second variation, and positive where parallel to the atom's spin.", "The dipolar part is summed over the spin density of the run without spin–orbit coupling. It leaves out each atom's field on itself, taking an atom to be all the points that lie nearest to it.", "In its projected form, r²SCAN sees the spin density only along the direction that is being tested, so a tilt of the spins away from that direction has no exchange field.", "The finest k-mesh has 1,728 points. The directions' energies are summed on it by tetrahedra, which have no smearing but converge more slowly with the k-mesh. The density, the spin and orbital moments and the elements' shares have a Gaussian smearing of 0.1 eV. The PAW data and the cutoff, of 528 eV, are the defaults of the DFT code.", "The remaining notes are on the crystal's structure and ground state.", "The magnetic order is undecided, since the lowest states are too close to rank with confidence."]}, "run_times": {"this_property": ["r²SCAN single point (18 atoms, 216 k-points, spin-polarised): 28 s on 8 vCPUs (Intel Xeon).", "NumPy and SciPy, dipolar sum over the spin density: 4 s on 8 vCPUs (Intel Xeon).", "r²SCAN single point with force-theorem magnetic anisotropy, continued from the converged state (18 atoms, 216 k-points, 1,728-point k-mesh for the non-self-consistent bands, spin-polarised): 5.2 min on 8 vCPUs (Intel Xeon).", "Together these used 46 vCPU-minutes."]}}